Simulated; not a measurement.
{"formula": "FePd5Au2", "space_group": "I4/mmm", "property": "plasma frequency and Fermi velocity", "method": {"name": "r²SCAN", "program": "The DFT code and BoltzTraP2 26.3.1", "known_error": "In our tests on 28 metals, its plasma frequencies missed the measured ones by 13% in the median and were mostly too high, most of all in the magnets Fe and FeSn, at 1.7 and 2.6 times the measured."}, "notes": ["BoltzTraP2 interpolated the bands from 2601 irreducible k-points. The sums over the Fermi surface are at 300 K, without spin–orbit coupling. The plasma frequency is Drude's, unscreened. All electrons are taken to have one mean free path λ, which isn't calculated. Correlations that make electrons heavier are left out.", "These are the figures of the magnetic order that is given, and can change much with that order.", "The remaining notes are on the crystal's structure and ground state.", "r²SCAN puts the magnetic metals Cr, Fe and Co too low in energy beside many of their compounds, so one that has been made can seem unstable, most of all where that element is among its competing phases.", "r²SCAN can give a metal moments that are too large, or that the real one lacks, and can choose the wrong order."], "values": {"plasma_frequency_eV": 5.05, "rms_fermi_velocity_1e5_m_per_s": 4.64, "resistivity_times_mean_free_path_1e-16_ohm_m2": 11.9, "lowest_plasma_frequency_eV": 4.81, "highest_plasma_frequency_eV": 5.17, "resistivity_times_mean_free_path_along_best_axis_1e-16_ohm_m2": 11.8, "resistivity_times_mean_free_path_along_worst_axis_1e-16_ohm_m2": 12.2, "spin_polarisation_of_current_percent": 53}, "structure": {"cell": {"a": 5.627, "c": 7.74}, "sites": [["Fe", "2a", 0, 0, 0], ["Pd", "2b", 0, 0, 0.5], ["Pd", "8f", 0.25, 0.25, 0.25], ["Au", "4c", 0, 0.5, 0]], "relaxed_in": "r²SCAN", "starting_structure": "a calculated one from the Alexandria database"}, "ground_state": {"method": "r²SCAN", "program": "dft", "energy_above_hull_meV_per_atom": 48, "magnetic_order": "ferromagnetic"}, "notes_on_the_results": {"notes": ["The plasma frequency is 5.17 eV in the ab plane and 4.81 along c, with a root mean square of 5.05.", "The resistivity times λ is 11.8 × 10⁻¹⁶ Ω m² in the ab plane and 12.2 along c, with a harmonic mean of 11.9.", "The mean plasma frequency is 4.41 eV for the majority spin and 2.46 eV for the minority spin, which add in squares. In these sums the two spins have 0.14 and 0.55 states per eV and atom, with root-mean-square velocities of 9.01 and 2.53 × 10⁵ m/s. With one relaxation time, the current's spin polarisation is 53%, in favour of the majority spin."]}, "run_times": {"this_property": ["r²SCAN single point with band energies, 16 runs (8 atoms, 10×10×10 k-mesh, spin-polarised): from 21 s (bands at 66 k-points) to 42 s (bands at 320 k-points) on 16 vCPUs (AMD EPYC), summing to 7.3 min.", "BoltzTraP2, band interpolation and Boltzmann transport, 5 runs (8 atoms, 25 bands): from 31 s (163 irreducible k-points) to 99 s (2,601 irreducible k-points) on 4 vCPUs (AMD EPYC), summing to 4.2 min.", "Together these used 2.2 vCPU-hours."]}}